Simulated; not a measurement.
{"formula": "RbAgS", "space_group": "P6_3/mmc", "property": "relaxed structure and formation energy", "method": {"name": "r²SCAN+rVV10", "program": "dft"}, "notes": ["A learned potential took the relaxation's first steps, and DFT finished it. No distortion of lower symmetry was looked for, except any that an order of spins or orbitals brings, so the crystal may be unstable against one.", "The hull is built from a list of measured and predicted phases of these elements, in the same method. Most of those were relaxed by a learned potential and then loosely by DFT, which in a few left the potential's cell as it was.", "In our tests the cohesive energies of 22 transition metals missed by 0.4 eV per atom on average, and a compound carries its elements' errors in proportion.", "The formation energy is relative to bcc Rb, fcc Ag and orthorhombic S₈.", "r²SCAN+rVV10 puts Cu's and Ag's filled d levels too high, so such a compound's gap is typically 0.6 to 1.1 eV too narrow, and can close."], "values": {"formation_energy_eV_per_atom": -0.779, "energy_above_hull_meV_per_atom": 0, "cohesive_energy_eV_per_atom": 3.14, "band_gap_eV": 0.79, "gap_is_direct": true, "least_direct_gap_eV": 0.79, "density_g_per_cm3": 4.75, "volume_Å3_per_atom": 26.28, "magnetic_order": "none", "dimensions_of_bonding": 3, "is_polar": false, "nearest_neighbours_Å": {"Ag–S": 2.52, "Rb–Ag": 3.47}, "neighbours": {"Rb": "6 Ag at 3.47 Å and 6 S at 3.47 Å [RbS₆ octahedron, angles 78 to 102°]", "Ag": "3 S at 2.52 Å and 6 Rb at 3.47 Å [AgS₃ trigonal plane]", "S": "3 Ag at 2.52 Å and 6 Rb at 3.47 Å [SAg₃Rb₆ tricapped trigonal prism]"}, "lowest_mixture_of_other_formulas": [{"formula": "Rb2Ag4S3", "space_group": "C2/m", "share_of_atoms": 0.6, "formation_energy_eV_per_atom": -0.6, "structure_is_from": "the Materials Project"}, {"formula": "Rb3AgS2", "space_group": "R-3c", "share_of_atoms": 0.4, "formation_energy_eV_per_atom": -1.028, "structure_is_by_analogy": true}], "energy_above_that_mixture_meV_per_atom": -8}, "structure": {"cell": {"a": 4.368, "c": 9.542}, "sites": [["Rb", "2a", 0, 0, 0], ["Ag", "2c", "1/3", "2/3", 0.25], ["S", "2d", "1/3", "2/3", 0.75]], "relaxed_in": "r²SCAN+rVV10", "before_relaxation": {"source": "a calculated one from the Alexandria database", "space_group": "P6_3/mmc", "cell": {"a": 4.417, "c": 9.93}, "sites": [["Rb", "2a", 0, 0, 0], ["Ag", "2c", "1/3", "2/3", 0.25], ["S", "2d", "1/3", "2/3", 0.75]]}}, "notes_on_the_results": {"notes": ["Through its 3 S, Ag shares corners with 6 Ag (Ag–S–Ag 120°). That count leaves out Rb.", "Another structure of this formula, one built by analogy with a form of RbAuS, in space group Cmcm, lies 2 meV per atom below the crystal, which counts as a tie, and its volume is about 8% larger.", "No moments survive from a start with parallel spins.", "The band gap is direct, at Γ."], "on_the_method": {"known_error": "On compounds with a large volume per atom in our tests, it missed measured formation enthalpies by 0.06 eV per atom and volumes by 1.7% on average. Its competing phases and elements may have used any of our builds. Put on one zero, their energies agreed within 0.13 meV per atom in nine of ten, but about one magnetic run in fifty ended in another state."}}, "run_times": {"relaxation_and_ground_state": ["The learned potential PET-MAD, first guess at the structure, which DFT may not use (6 atoms): 12 s on 4 vCPUs (AMD EPYC).", "r²SCAN+rVV10 single point, 3 runs (6 atoms): from 6 s (81 k-points, spin-polarised) to 9 s (400 k-points) on 4 vCPUs (Intel Xeon), summing to 23 s.", "r²SCAN+rVV10 relaxation (6 atoms, 147 k-points, 5 steps): 11 s on 4 vCPUs (Intel Xeon).", "r²SCAN+rVV10 single point with band energies, 2 runs (6 atoms, 196 k-points): 6 s (bands at 3 k-points) and 12 s (bands at 76 k-points) on 4 vCPUs (Intel Xeon).", "Together these used 4.3 vCPU-minutes."]}}